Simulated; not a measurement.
{"formula": "RbAgMoO4", "space_group": "P2_1/m", "property": "electric field gradients and quadrupole couplings", "method": {"name": "r²SCAN", "program": "dft", "known_error": "In our tests on 74 crystals, 83 quadrupole couplings of various elements lay typically 10% from the measured ones, and within 25% four times in five, though small ones can be far off."}, "notes": ["The gradients are for atoms at rest. Vzz is the tensor's principal value of largest size. A coupling is the size of eQVzz/h, for the isotope's tabulated quadrupole moment Q (Stone, IAEA, INDC(NDS)-0833, 2021). A site's number counts its element's sites in the structure's order.", "The remaining notes are on the crystal's structure and ground state.", "r²SCAN puts Cu's and Ag's filled d levels too high, so such a compound's gap is typically 0.8 to 1.5 eV too narrow, and can close."], "caution": "Some of these results are doubtful; see the notes after them.", "structure": {"cell": {"a": 6.227, "b": 6.648, "c": 6.965, "beta": 110.16}, "sites": [["Rb", "2e", 0.2219, 0.25, 0.4994], ["Ag", "2e", 0.4402, 0.25, 0.0839], ["Mo", "2e", 0.8031, 0.25, 0.877], ["O", "2e", 0.0796, 0.25, 0.8572], ["O", "2e", 0.817, 0.25, 0.1371], ["O", "4f", 0.3511, 0.5369, 0.2514]], "relaxed_in": "r²SCAN", "starting_structure": "a calculated one from the Alexandria database"}, "values": {"sites": {"Rb": {"Vzz_1e21_V_per_m2": -3.49, "asymmetry": 0.79, "Vzz_axis": "at 56° to its shortest bond (to O)", "isotope": "87Rb", "quadrupole_coupling_size_MHz": 11.3, "highest_NQR_line_MHz": 6.19}, "Ag": {"Vzz_1e21_V_per_m2": 8.71, "asymmetry": 0.98}, "Mo": {"Vzz_1e21_V_per_m2": 2.15, "asymmetry": 0.98, "isotope": "95Mo", "quadrupole_coupling_size_MHz": 1.15, "highest_NQR_line_MHz": 0.304}, "O1": {"Vzz_1e21_V_per_m2": 3.17, "asymmetry": 0.32, "isotope": "17O", "quadrupole_coupling_size_MHz": 1.96, "highest_NQR_line_MHz": 0.577}, "O2": {"Vzz_1e21_V_per_m2": -2.91, "asymmetry": 0.99, "isotope": "17O", "quadrupole_coupling_size_MHz": 1.8, "highest_NQR_line_MHz": 0.478}, "O3": {"Vzz_1e21_V_per_m2": 2.16, "asymmetry": 0.27, "isotope": "17O", "quadrupole_coupling_size_MHz": 1.34, "highest_NQR_line_MHz": 0.396}}}, "ground_state": {"method": "r²SCAN", "program": "dft", "energy_above_hull_meV_per_atom": 33, "magnetic_order": "none"}, "notes_on_the_results": {"notes": ["Where the asymmetry is near 1, Vzz's sign and axis say little."]}, "run_times": {"this_property": ["r²SCAN single point with electric field gradients (14 atoms, 150 k-points): 31 s on 4 vCPUs (Intel Xeon)."]}}